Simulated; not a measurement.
{"property": "capture of carriers at a defect's level", "host": "wurtzite GaN", "formula": "GaN", "space_group": "P6_3mc", "defect": "B on a site of Ga next to F on a site of N", "symbol": "B_Ga–F_N", "level": "(+1/0)", "method": "Every value is calculated by DFT, and not measured, in our plane-wave PAW DFT code. Each is under its method's name: the screened hybrid HSE06; DD-r²SCAN, which is r²SCAN with a share of 1/ε∞ = 0.184 of unscreened exact exchange; the middle-range hybrid HISS; or plain r²SCAN, whose gap is too narrow. The cell has 156 sites, on r²SCAN's lattice, with one mean-value k-point and smooth cutoffs centred on 510 eV (HSE06 and HISS) and 570 eV (DD-r²SCAN and r²SCAN). Each charge's start came from a search of many sites, shapes and spins in r²SCAN and HSE06, on an earlier build. HSE06 relaxed those starts. To find two states that a downhill path joins, one charge's structure is then given the other charge and relaxed. Each method relaxed both states at those spins, and followed each along the line through the minima, with closed shells kept unpolarised. Lower electronic states were searched for at both minima's structures, and not at the other points. The points take a looser SCF tolerance than the default, which moved a test's energy by under 0.2 meV. Where the carrier leaves its orbital on the defect, the difference of the two curves is extended as a straight line. Levels have Kumagai and Oba's correction (Phys. Rev. B 89, 195205), and count from that method's own band edges. The ions beyond the cell are added, as a second vibration that a point charge displaces, to the relaxation energies, Huang–Rhys factors, light, barriers and cross-sections. Cross-sections follow Alkauskas, Yan and Van de Walle (Phys. Rev. B 90, 075202), on each method's anharmonic curves. All take HSE06's electron–phonon coupling with the bands within 26 meV of the edge, uncorrected for the cell's charge, and a point charge's Sommerfeld factor at HSE06's harmonic mean mass. That analysis is by our own code. There is no spin–orbit coupling, dispersion term, vibrational entropy or narrowing of the gap by vibrations.", "lab_check": {"result": "This kind missed most of the marks that were set before it was compared with measurements. Only its levels passed. The figures are HSE06's, mostly for Si, Ge and GaN, and no gate oxide or silicon nitride was checked.", "levels": "Passed in HSE06 and DD-r²SCAN, and missed in the other two. 55 of 57 were found, and missed by 0.13 eV on average (10% of the gap), and by up to 0.67. DD-r²SCAN's missed by 0.13, HISS's by 0.18 and r²SCAN's by 0.28. Differences within a host missed by 0.14 eV, which is 90% of their mean size, though those over 0.2 eV had the right sign in 93% of pairs. The only three in oxides (Ga₂O₃ and ZnO) were all about 0.4 eV too shallow (34 to 71% of their depth). HSE06's gaps of GaN and AlN are 8% too narrow, and the other hybrids' 5 to 16% too wide. Oxides' gaps may be further off.", "relaxation_energies": "Missed. 20 were too large by 0.17 eV on average (53% of the measured mean), as an offset and not a factor, and the other hybrids' were larger still. In GaN about 0.07 eV of that comes from how the measured ones are defined. Changes within a host were good to 28%, and those over 0.1 eV had the right sign in 96% of pairs. Ten phonon energies were 37% too low, largely as they leave out the ions beyond the cell.", "light": "Missed. All 16 energies were too low, by 0.45 eV on average (17%; DD-r²SCAN's missed by 12% and HISS's by 11%) and by up to 1.3 in ZnO, though changes over 0.2 eV within a host all had the right sign. Ten widths in GaN were within 11% on average, but their order was unreliable.", "cross_sections": "Missed badly. 30 of 44 got a value. The 16 that release under three times their relaxation energy were off by a median factor of 10, and by up to 10⁵. The other 14 were off by a median factor of about 6,000, and by up to 10¹⁰ or more, nearly all too low, as were all 7 at attractive centres.", "barriers": "Missed. The cross-sections' own had a value for only 11, which missed by 0.02 eV on average, or as much as their size. Of the 16 classical barriers on the curves, 8 were under 0.1 eV, and the rest were 0.12 to 2.3 eV. So a high barrier or a small cross-section here doesn't show that the real capture is slow."}, "known_error": "A random sample, of 69 levels of 25 defects, was repeated in HSE06 in a cell about twice as large, at one k-point. In gaps over 2 eV the levels moved by 0.3% of the gap on average, the relaxation energies by 1.5% of their mean and the barriers by 5% of theirs. In narrower gaps those were 1.3%, 7% and 27%, the last mostly in a few cases. Cross-sections typically moved under twofold, but at worst by over 10⁵ (in Ge). By the later, fuller set of those repeats, about one in nine distances between the minima, and one in seven Huang–Rhys factors, moved by 10% or more. Searching 26 crossings in all coordinates changed their barriers by about 20% of their mean, and lowered 5 by over 0.1 eV. In a small cell, VASP's HSE06 repeated 172 sums of the two relaxation energies to 0.3% of their mean in the wider gaps, and to 0.5% in the narrower. In one more it ended in another electronic state, and was 55% higher. A barrier that rests on an extended curve is rough. Searching 61 defects again, with three times the random moves, found a lower state at 7 of their 183 stable charges (4%).", "definitions": "Q is the mass-weighted distance along the straight line from the higher charge's minimum (x = 0) to the lower's (x = 1). A charge's relaxation energy is its energy at the other's structure above its own minimum. Its phonon energy is from the cell's curvature along Q about that minimum, and its Huang–Rhys factor counts the phonons in its relaxation. A barrier on the curves is the least classical energy at which the two states meet, with the carrier at its band's edge. Tunnelling or a crossing off the line can make a real activation energy far lower, and a repulsive centre's field adds to it. Marcus's is (released − λ)²/4λ, for the mean relaxation energy λ, where the two are within twofold. A capture is inverted if it releases more than the final charge's relaxation energy. Light's energies are vertical ones, between the level and that band's edge. They're given where they lie in the gap and both charges keep the carrier on the defect, and don't show that it glows. A width is at half height, for a Gaussian. It takes one vibration along the line for all those in the cell, and so is narrower than they would give wherever soft and stiff ones both take part. A cross-section is for direct capture by many phonons alone, into one final structure, and is the coefficient over √(3kT/m), with the density-of-states mass. It leaves out capture through excited or hydrogen-like states, other vibrations, Auger capture and light, so a real one can be far larger. The carrier is taken to be in its band, though many oxides trap holes by themselves. A host's atom between the sites, with an empty site beside it, has sometimes just swung aside by about 1 Å, with its bonds whole. A small v is a vacancy.", "notes_with_values_in_HSE06_unless_they_name_another_method": ["Some of these results are doubtful; see the notes after them."], "band_gap_eV": {"HSE06": 3.21, "DD-r²SCAN": 3.69, "HISS": 4.06, "r²SCAN": 2.36}, "level_above_valence_band_eV": {"HSE06": 2.71, "DD-r²SCAN": 3.0, "HISS": 3.22, "r²SCAN": 2.14}, "distance_between_the_minima_u½Å": {"HSE06": 4.77, "DD-r²SCAN": 4.87, "HISS": 4.97, "r²SCAN": 4.93}, "longest_move_of_an_atom_Å": {"HSE06": 0.48, "DD-r²SCAN": 0.47, "HISS": 0.48, "r²SCAN": 0.49}, "part_of_each_relaxation_energy_from_ions_beyond_the_cell_eV": 0.14, "states": [{"charge": 1, "net_spin_μB": 1, "structure_in_HSE06": "One F lies 0.60 Å from a 4-fold site of N, with 2 Ga at 1.94 to 1.97 Å and 1 B at 2.48 Å. One B lies 0.53 Å from a 4-fold site of Ga, with 3 N at 1.53 Å. Those two atoms are 2.48 Å apart.", "relaxation_energy_eV": {"HSE06": 1.32, "DD-r²SCAN": 1.38, "HISS": 1.5, "r²SCAN": 1.24}, "phonon_energy_meV": {"HSE06": 18, "DD-r²SCAN": 19, "HISS": 20, "r²SCAN": 17}, "Huang_Rhys_factor": {"HSE06": 66.0, "DD-r²SCAN": 66.0, "HISS": 69.0, "r²SCAN": 68.0}}, {"charge": 0, "net_spin_μB": 0, "structure_in_HSE06": "One F lies 0.97 Å from a 4-fold site of N, with 2 Ga at 1.87 to 2.15 Å and 1 B at 2.25 Å. One B lies 0.54 Å from a 4-fold site of Ga, with 3 N at 1.53 to 1.54 Å. Those two atoms are 2.25 Å apart.", "relaxation_is_a_rough_one_from_an_extended_curve_in": "DD-r²SCAN and r²SCAN", "relaxation_energy_eV": {"HSE06": 0.94, "DD-r²SCAN": 1.09, "HISS": 1.17, "r²SCAN": 0.83}, "phonon_energy_meV": {"HSE06": 26, "DD-r²SCAN": 26, "HISS": 26, "r²SCAN": 25}, "Huang_Rhys_factor": {"HSE06": 32.0, "DD-r²SCAN": 39.0, "HISS": 40.0, "r²SCAN": 29.0}}], "electron_capture": {"reaction": "B_Ga–F_N(+1) + e⁻ → B_Ga–F_N(0)", "centre": "attractive", "energy_released_eV": {"HSE06": 0.5, "DD-r²SCAN": 0.69, "HISS": 0.84, "r²SCAN": 0.23}, "barrier_rests_on_an_extended_curve_in": "DD-r²SCAN", "barrier_on_the_curves_eV": {"DD-r²SCAN": 0.05, "HISS": 0.05}, "Marcus's_barrier_eV": {"HSE06": 0.09, "DD-r²SCAN": 0.06, "HISS": 0.05, "r²SCAN": 0.16}, "absorbed_light_that_frees_the_carrier_eV": {"HSE06": 1.82, "DD-r²SCAN": 2.07, "HISS": 2.34, "r²SCAN": 1.47}, "doubts_on_the_cross_section": "A value over 2.1e-13 cm² passes what s-wave scattering allows at 300 K, so it only shows that the capture is very fast.", "direct_multiphonon_cross_section_at_300_K_cm²": {"HSE06": 7.3e-14, "DD-r²SCAN": 5.4e-13, "HISS": 7.9e-13, "r²SCAN": 2.3e-15}, "its_range_among_the_hybrids_in_decades": 1.0, "in_HSE06": {"coupling_eV_per_u½Å": 0.15, "coupling_taken_at": "B_Ga–F_N(0)", "Sommerfeld_factor_at_300_K": 7.4, "coefficient_at_300_K_cm³_per_s": 1.9e-06, "cross_section_cm²": {"150 K": 1.7e-14, "450 K": 1.2e-13}, "its_activation_energy_near_300_K_eV": 0.04}}, "hole_capture": {"reaction": "B_Ga–F_N(0) + h⁺ → B_Ga–F_N(+1)", "centre": "neutral", "energy_released_eV": {"HSE06": 2.71, "DD-r²SCAN": 3.0, "HISS": 3.22, "r²SCAN": 2.14}, "Marcus's_barrier_eV": {"HSE06": 0.56, "DD-r²SCAN": 0.63, "HISS": 0.67, "r²SCAN": 0.29}, "emitted_light_eV": {"HSE06": 1.4, "DD-r²SCAN": 1.62, "HISS": 1.72, "r²SCAN": 0.9}, "its_width_at_0_K_eV": {"HSE06": 0.46, "DD-r²SCAN": 0.47, "HISS": 0.49, "r²SCAN": 0.44}, "direct_multiphonon_cross_section_at_300_K_cm²": {"HSE06": 7.8e-21, "DD-r²SCAN": 2.7e-22, "HISS": 1.1e-22, "r²SCAN": 4.6e-18}, "its_range_among_the_hybrids_in_decades": 1.9, "in_HSE06": {"coupling_eV_per_u½Å": 0.027, "coupling_taken_at": "B_Ga–F_N(0)", "Sommerfeld_factor_at_300_K": 1.0, "coefficient_at_300_K_cm³_per_s": 7.9e-14, "cross_section_cm²": {"150 K": 5.3e-22, "450 K": 7.3e-20}, "its_activation_energy_near_300_K_eV": 0.13}}, "agreement_between_methods": {"the_level_lies": {"in the gap's upper half": "HSE06, DD-r²SCAN, HISS and r²SCAN"}, "the_lower_barrier_on_the_curves_is": {"the electron's": "HSE06, DD-r²SCAN, HISS and r²SCAN"}, "the_electron's_capture_is": {"not inverted": "HSE06, DD-r²SCAN, HISS and r²SCAN"}, "the_hole's_capture_is": {"inverted": "HSE06, DD-r²SCAN, HISS and r²SCAN"}, "range_of_λ_among_the_hybrids_as_percent_of_its_mean": 17}, "atoms_in_HSE06": {"orbital_that_takes_the_carrier": "By Löwdin's projections at x = 0.5 and one k-point, which can make like atoms differ, it has 33% on Ga3 (mostly p), 14% on Ga2 (mostly p), 6% on N7 (mostly p), 6% on N8 (mostly p) and 6% on F1 (mostly p), and 11% on the half of the atoms that is furthest from the defect.", "bonds_and_near_distances_that_change_most_Å_from_+1_to_0": ["Ga3–Ga2 3.332 → 2.692", "Ga2–F1 1.971 → 2.151", "Ga2–N4 1.916 → 2.069", "Ga3–N6 1.955 → 2.064", "F1–Ga1 1.944 → 1.868", "N5–Ga2 1.906 → 1.977"], "columns": "atom | place at x = 0, in Å from the defect's middle | move to x = 1, in Å | moments at x = 0 and 1, in μB | Bader charges likewise", "nearest_atoms": ["F1 | 0.82 0.74 -0.56 | -0.39 -0.17 -0.22 | 0.09 0.00 | -0.85 -0.85", "B1 | -0.82 -0.74 0.56 | -0.02 0.01 -0.02 | 0.01 0.00 | 2.23 2.24", "N1 | -0.46 -2.06 -0.12 | -0.02 0.00 -0.01 | 0.00 0.00 | -1.88 -1.87", "N2 | -1.81 0.22 -0.11 | -0.07 -0.02 0.01 | 0.00 0.00 | -1.86 -1.85", "N3 | -0.47 -0.55 2.04 | -0.01 0.01 -0.01 | 0.01 0.00 | -1.87 -1.87", "Ga1 | 1.22 0.45 -2.44 | -0.03 -0.02 -0.04 | 0.03 0.00 | 1.75 1.75", "Ga2 | 1.23 2.41 0.41 | 0.17 -0.33 0.00 | 0.06 0.00 | 1.71 1.38", "Ga3 | 2.88 -0.48 0.43 | -0.12 0.24 0.00 | 0.35 0.00 | 1.27 1.03", "N4 | -0.39 3.20 -0.25 | 0.10 -0.09 0.04 | 0.00 0.00 | -1.68 -1.66", "N5 | 2.83 3.19 -0.27 | 0.04 0.03 0.00 | 0.02 0.00 | -1.68 -1.68", "N6 | 2.81 -2.32 -0.24 | -0.04 0.12 0.02 | 0.05 0.00 | -1.67 -1.67", "N7 | 4.47 0.43 -0.25 | 0.03 0.02 0.00 | 0.07 0.00 | -1.68 -1.69", "N8 | 2.83 -0.52 2.38 | 0.00 0.01 0.02 | 0.07 0.00 | -1.68 -1.69"]}, "curves_in_HSE06": {"columns": "x | Q in u½Å | the cell's energy in eV above its own minimum, of B_Ga–F_N(+1) | of B_Ga–F_N(0). Brackets mark a point that the curve leaves out, as one charge's electrons are changing their state there or before it, and a dash one that wasn't obtained.", "points": ["-1.61 | -7.68 | 2.633 | –", "-1.26 | -6.01 | 1.473 | (2.327)", "-0.84 | -4.02 | 0.607 | (1.474)", "-0.38 | -1.80 | 0.122 | (1.022)", "0.00 | 0.00 | 0.000 | (0.792)", "0.25 | 1.19 | 0.060 | 0.584", "0.50 | 2.39 | 0.255 | 0.326", "0.75 | 3.58 | 0.615 | 0.098", "1.00 | 4.77 | 1.175 | 0.000", "1.31 | 6.26 | 2.196 | 0.207", "1.52 | 7.24 | 3.093 | 0.632", "1.74 | 8.30 | (4.256) | 1.439", "1.95 | 9.31 | – | 2.651"]}, "host_crystal": {"primitive_cell_Å": ["3.1839 0.0000 0.0000", "-1.5920 2.7574 0.0000", "0.0000 0.0000 5.1846"], "supercell_matrix": [[3, -1, 1], [-2, -3, 2], [1, -2, -2]], "nearest_image_Å": 12.6, "means_over_directions_in_r²SCAN": {"optical_permittivity": 5.43, "static_permittivity": 9.95, "mean_longitudinal_optical_phonon_meV": 91}, "masses_of_one_band_and_valley_in_HSE06": {"electron": {"density_of_states": 0.2, "harmonic_mean": 0.2}, "hole": {"density_of_states": 1.4, "harmonic_mean": 0.51}}}, "notes_on_the_results": {"notes_with_values_in_HSE06_unless_they_name_another_method": ["B_Ga–F_N(+1) is never the lowest charge (a negative U), by at least 0.62 eV: +2 and 0 are equal at 2.71 eV from the valence band's edge.", "This B_Ga–F_N(0) lies 0.62 eV above the lowest that was found at that charge, and so is metastable. The level between the two charges' lowest states is at 2.09 eV from the valence band's edge.", "In HSE06 the relaxation energy of B_Ga–F_N(0) is from a calculated point that the curves leave out, where the carrier has partly spread. The extended curve passes above it, at 1.03 eV, since the spreading lowers that point and the extension can overshoot."]}, "run_times": ["HSE06 relaxation and search for lower electronic states in our DFT code, 4 runs (156 atoms): 21 to 29 s each on one H100.", "HSE06 in our DFT code: both charges' relaxations, the points of both curves, and the searches for lower electronic states (156 atoms): 180 s on one H100.", "HSE06 relaxation of the perfect supercell, and band edges in the primitive cell, in our DFT code (156 atoms): 16 s on one H200.", "HSE06 electron–phonon couplings with the band edges in our DFT code (156 atoms): 132 s on one H100.", "DD-r²SCAN in our DFT code: both charges' relaxations, the points of both curves, and the searches for lower electronic states (156 atoms): 237 s on one H100.", "DD-r²SCAN relaxation of the perfect supercell, and band edges in the primitive cell, in our DFT code (156 atoms): 23 s on one H200.", "HISS in our DFT code: both charges' relaxations, the points of both curves, and the searches for lower electronic states (156 atoms): 252 s on one H100.", "HISS relaxation of the perfect supercell, and band edges in the primitive cell, in our DFT code (156 atoms): 27 s on one H200.", "r²SCAN in our DFT code: both charges' relaxations, the points of both curves, and the searches for lower electronic states (156 atoms): 1,031 s on 32 vCPUs (Intel Xeon 6975P-C).", "r²SCAN relaxation of the perfect supercell, and band edges in the primitive cell, in our DFT code (156 atoms): 24 s on 32 vCPUs (AMD EPYC)."]}